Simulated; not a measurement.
{"formula": "HfZr2As2", "space_group": "P4/mbm", "property": "Bader charges", "method": {"name": "r²SCAN, with Bader's analysis of the density", "program": "our DFT code", "known_error": "In our tests on over 100 crystals, our DFT code's and VASP's mean charges of an element differed by 0.01 e in the median, and by about 0.3 e at most, in perchlorates, where our DFT code's match a calculation with all the electrons."}, "notes": ["A Bader charge is not an oxidation state: in a salt it's usually smaller, and in an alloy it also counts how the atoms share the space.", "Our own script averages the atoms' charges, and gives any maximum of the density on a bond between two like atoms of a non-metal or metalloid to those atoms.", "Electrons between the atoms, as in an electride, count as an atom's unless the density has a maximum there.", "The values leave out spin–orbit coupling."], "structure": {"cell": {"a": 7.222, "c": 3.673}, "sites": [["Hf", "2a", 0, 0, 0], ["Zr", "4h", 0.1567, 0.6567, 0.5], ["As", "4g", 0.355, 0.855, 0]], "relaxed_in": "r²SCAN", "starting_structure": "a calculated one from the Alexandria database"}, "values": {"mean_charges_e": {"Hf": 0.83, "Zr": 1.28, "As": -1.69}, "mean_basin_volumes_Å3": {"Hf": 19.0, "Zr": 15.5, "As": 22.9}}, "ground_state": {"method": "r²SCAN", "program": "our DFT code", "energy_above_hull_meV_per_atom": 42, "magnetic_order": "none"}, "run_times": {"this_property": ["Our DFT code, r²SCAN single point with Bader charges (10 atoms, 448 k-points): 32 s on 4 vCPUs (AMD EPYC)."]}}